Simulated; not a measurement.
{"material": "amorphous Mg₀.₆Ga₀.₄O₁.₂ on monolayer WSe₂", "family": "amorphous insulators on monolayer channels", "design": {"channel": "WSe2", "host": "Mg", "guest": "Ga", "share": 0.4, "nitrogen": 0}, "what": "one periodic stack of amorphous Mg₀.₆Ga₀.₄O₁.₂ and monolayer WSe₂, with two interfaces", "formula": "Ga28Mg42W12H8O88Se24", "method": "A stack is periodic, with one perfect trigonal prismatic sheet of 12 formula units between the two faces of a film of the insulator. The film was melted and quenched alone by the learned potential PET-MAD, with every mass set to 25 u, and four hydrogens on each face, which extra anions balance (two H₂O in an oxide). Restraints kept it within 21 Å, the anions apart, and each hydrogen on an anion near its face. That potential, with D3's dispersion, laid the sheet on the film and set the stack's height. Then r²SCAN+rVV10 relaxed its atoms for up to about eight steps at Γ, and r²SCAN at one other k-point lined up the sheet and the film's middle by the potentials at their atoms. The insulator's edges are medians over 6 cells of the glass alone, which PET-MAD quenched and r²SCAN relaxed. They are from PBE0 with 1/ε∞ of exact exchange, in one snapshot of PET-MAD's zero-point and 300 K vibrations. The sheet is cut from the 2H crystal, as r²SCAN+rVV10 relaxes that. Its edges are the free sheet's in HSE06, each moved as spin–orbit coupling moves r²SCAN's. The code is our DFT code, but for the crystal, the spin–orbit shifts and the glass's ε∞, which are VASP's.", "check_against_measurements": {"summary": "This method failed its check, against 20 barriers for holes by photoemission on MoS₂ and WS₂ of one or more layers. A change of insulator was 1.31 eV off (root mean square), where 0.5 was allowed and predicting no change gives 1.28. The values were 1.0 eV off, and the worst, one each of TiO₂ and ZnO, 2.5 eV. Three changes of channel on silica were 0.95 eV off, against 0.57. Six conduction edges by internal photoemission were from 0.4 eV too low to 1.4 eV too high. These figures are from before hydrogen was tethered to the anions in the melt. The channel's gap, which the barrier for electrons subtracts, is unchecked, as are the density, the permittivity and the bonds.", "properties": {}}, "caveats": ["The barriers rest on the dipoles of the film's faces, which the potential and the assumed amount of hydrogen set, and the standard errors leave that out. The potential feels no long-range field, and nothing keeps a film unpolarised. So a stack's barriers are for the film's middle, between faces whose own can differ by 2 eV. An insulator that is grown on a sheet may meet it quite differently, and its screening of the sheet's gap isn't included.", "A stack has a gap if r²SCAN gives it over 0.3 eV at its one k-point. The others are averaged in, and the mean is unsound if they are the majority.", "By our own rule, a cell is partly crystallised if its cations' strongest Bragg peak is over half a perfect crystal's. Glassy ones have 0.15 to 0.4 of it, and some lie between.", "The hybrid's gaps of these glasses can miss those of real films by about 2 eV either way. Silica's is 9.9 eV against a measured 8.9 (Afanas'ev and Stesmans, 2000).", "The quick quench leaves defects in some films, such as molecules of water, or silicon with under four anions."], "this_stack": {"electron_barrier_ev": 0.754, "hole_barrier_ev": 2.798, "r2scan_gap_at_one_k_point_ev": 2.229}, "mean_of_all_stacks": {"electron_barrier_ev": 1.12, "hole_barrier_ev": 2.432, "percent_with_a_gap": 100.0}, "partly_crystallised": false, "strongest_bragg_peak_of_the_cations": 0.179, "closest_pair_across_without_hydrogen": {"atoms": "Se–O", "angstrom": 2.93}, "hydrogens_on_no_anion": 0, "oxygens_with_two_or_more_hydrogens": 0, "quench_ps": 15.3, "structure_from_learned_potential": {"lattice_angstrom": [[11.424, 0.0, 0.0], [-5.712, 9.894, 0.0], [0.0, 0.0, 26.333]], "sites_fractional": [["W", 0.1514, 0.6431, 0.0618], ["Se", 0.8185, 0.3095, 0.9991], ["Se", 0.8169, 0.3086, 0.124], ["W", 0.3161, 0.9748, 0.061], ["Se", 0.9848, 0.6437, 0.9987], ["Se", 0.9847, 0.6437, 0.1245], ["W", 0.1505, 0.1413, 0.0623], ["Se", 0.8181, 0.8103, 0.9993], ["Se", 0.8185, 0.8094, 0.1258], ["W", 0.3187, 0.4766, 0.0625], ["Se", 0.985, 0.1423, 0.9991], ["Se", 0.9855, 0.1433, 0.1259], ["W", 0.4849, 0.809, 0.0624], ["Se", 0.1515, 0.4756, 0.9994], ["Se", 0.1513, 0.4764, 0.1251], ["W", 0.4852, 0.3092, 0.0618], ["Se", 0.1504, 0.9762, 0.9981], ["Se", 0.1517, 0.9755, 0.1253], ["W", 0.652, 0.6433, 0.0623], ["Se", 0.3182, 0.3085, 0.9997], ["Se", 0.3184, 0.3092, 0.1251], ["W", 0.8197, 0.9768, 0.0629], ["Se", 0.4854, 0.6426, 0.9993], ["Se", 0.4852, 0.6431, 0.1256], ["W", 0.6499, 0.1424, 0.0617], ["Se", 0.3187, 0.8086, 0.9984], ["Se", 0.3177, 0.8095, 0.1249], ["W", 0.8181, 0.477, 0.0618], ["Se", 0.484, 0.1424, 0.9981], ["Se", 0.4806, 0.1403, 0.1234], ["W", 0.9849, 0.8107, 0.062], ["Se", 0.6519, 0.4769, 0.9988], ["Se", 0.6515, 0.4755, 0.1252], ["W", 0.9852, 0.3086, 0.0623], ["Se", 0.6533, 0.9768, 0.0001], ["Se", 0.651, 0.9769, 0.1254], ["O", 0.8846, 0.5821, 0.7264], ["O", 0.4639, 0.623, 0.8169], ["Mg", 0.5085, 0.4577, 0.7789], ["O", 0.175, 0.1961, 0.3377], ["Ga", 0.0991, 0.5382, 0.5395], ["Ga", 0.1327, 0.8931, 0.2722], ["O", 0.3037, 0.9278, 0.2482], ["Mg", 0.0835, 0.6157, 0.4435], ["Mg", 0.038, 0.8722, 0.3938], ["Mg", 0.8246, 0.7777, 0.5968], ["O", 0.5743, 0.9907, 0.2905], ["Mg", 0.2372, 0.7293, 0.2694], ["Ga", 0.4422, 0.4541, 0.5897], ["O", 0.5598, 0.0756, 0.7987], ["O", 0.2563, 0.5427, 0.528], ["O", 0.5836, 0.7959, 0.506], ["O", 0.0011, 0.8502, 0.7975], ["Mg", 0.9132, 0.3483, 0.4098], ["O", 0.3255, 0.7756, 0.3395], ["O", 0.188, 0.9435, 0.3401], ["O", 0.513, 0.0912, 0.5763], ["Mg", 0.6214, 0.3292, 0.3531], ["Ga", 0.5853, 0.2523, 0.7992], ["Ga", 0.6854, 0.9115, 0.6695], ["Mg", 0.3258, 0.1488, 0.461], ["O", 0.5167, 0.8514, 0.7193], ["Mg", 0.2751, 0.391, 0.5], ["Ga", 0.1106, 0.1851, 0.4055], ["O", 0.0134, 0.547, 0.5977], ["O", 0.585, 0.9324, 0.6162], ["O", 0.1007, 0.6931, 0.5124], ["O", 0.2662, 0.5637, 0.7292], ["O", 0.2829, 0.2932, 0.4343], ["Mg", 0.8009, 0.3017, 0.5253], ["O", 0.7487, 0.09, 0.6995], ["O", 0.1569, 0.8141, 0.4283], ["O", 0.0137, 0.099, 0.7521], ["O", 0.0514, 0.8766, 0.6906], ["Mg", 0.8763, 0.918, 0.7857], ["O", 0.3043, 0.3007, 0.5567], ["O", 0.6338, 0.9808, 0.3886], ["Ga", 0.698, 0.534, 0.8585], ["O", 0.7025, 0.686, 0.254], ["Ga", 0.5811, 0.0348, 0.733], ["Ga", 0.4761, 0.0655, 0.2685], ["O", 0.764, 0.8372, 0.7185], ["O", 0.0283, 0.5316, 0.3745], ["Ga", 0.0198, 0.3851, 0.2654], ["O", 0.8036, 0.2164, 0.8719], ["O", 0.4742, 0.1935, 0.31], ["Mg", 0.7031, 0.6355, 0.3862], ["O", 0.7116, 0.6094, 0.7926], ["Mg", 0.2642, 0.4812, 0.8238], ["O", 0.5003, 0.2813, 0.4947], ["O", 0.76, 0.4559, 0.5458], ["O", 0.0853, 0.2668, 0.2555], ["Ga", 0.3515, 0.4849, 0.697], ["O", 0.4362, 0.5457, 0.4637], ["O", 0.5287, 0.5737, 0.7183], ["Mg", 0.9709, 0.6768, 0.661], ["O", 0.8398, 0.2318, 0.5883], ["Ga", 0.7132, 0.7514, 0.4908], ["O", 0.2835, 0.4134, 0.8905], ["O", 0.6491, 0.76, 0.3514], ["Mg", 0.726, 0.637, 0.7139], ["Mg", 0.3492, 0.2913, 0.8691], ["Mg", 0.6751, 0.1617, 0.6299], ["Mg", 0.3978, 0.1797, 0.5645], ["O", 0.0288, 0.175, 0.6515], ["O", 0.5494, 0.3591, 0.8445], ["O", 0.7023, 0.5987, 0.4573], ["O", 0.7764, 0.621, 0.6413], ["Mg", 0.9373, 0.3824, 0.6341], ["Mg", 0.5938, 0.5089, 0.2867], ["O", 0.1084, 0.036, 0.4331], ["O", 0.5706, 0.33, 0.7394], ["Mg", 0.9365, 0.6518, 0.5481], ["Mg", 0.2579, 0.3914, 0.2928], ["Mg", 0.3153, 0.7516, 0.7086], ["O", 0.7074, 0.8849, 0.8191], ["O", 0.598, 0.5632, 0.5559], ["Mg", 0.7341, 0.1239, 0.3329], ["Mg", 0.0905, 0.5386, 0.7504], ["Ga", 0.7552, 0.9214, 0.3862], ["O", 0.2665, 0.6443, 0.4302], ["Ga", 0.4096, 0.4614, 0.4033], ["Ga", 0.5946, 0.7323, 0.8628], ["O", 0.3253, 0.4762, 0.6288], ["O", 0.7497, 0.355, 0.6526], ["Mg", 0.9497, 0.2101, 0.7138], ["O", 0.2756, 0.1019, 0.6284], ["O", 0.9589, 0.3855, 0.7078], ["O", 0.6086, 0.1947, 0.2228], ["O", 0.7214, 0.2594, 0.389], ["O", 0.4019, 0.0644, 0.4093], ["Mg", 0.9151, 0.1116, 0.5909], ["Ga", 0.6201, 0.4593, 0.504], ["O", 0.7723, 0.321, 0.7853], ["O", 0.3044, 0.3332, 0.7997], ["Ga", 0.3947, 0.684, 0.484], ["Ga", 0.7899, 0.3954, 0.7212], ["Ga", 0.168, 0.9223, 0.6334], ["Ga", 0.2428, 0.863, 0.4959], ["Ga", 0.1419, 0.8922, 0.7535], ["Mg", 0.5968, 0.1043, 0.4312], ["O", 0.9691, 0.433, 0.4848], ["O", 0.8606, 0.0136, 0.3272], ["O", 0.8847, 0.7352, 0.3557], ["O", 0.5091, 0.0891, 0.6814], ["Ga", 0.8969, 0.3908, 0.8389], ["Ga", 0.2938, 0.8925, 0.3807], ["Mg", 0.7646, 0.3513, 0.2542], ["O", 0.3956, 0.8537, 0.5009], ["O", 0.9458, 0.4624, 0.2212], ["O", 0.2732, 0.8362, 0.6464], ["Mg", 0.5248, 0.8401, 0.3362], ["O", 0.2381, 0.0128, 0.5175], ["O", 0.8234, 0.9048, 0.4453], ["O", 0.739, 0.4648, 0.3018], ["O", 0.1672, 0.7437, 0.7491], ["Mg", 0.9264, 0.5993, 0.3248], ["O", 0.0567, 0.7085, 0.2709], ["Ga", 0.0259, 0.1103, 0.2923], ["Mg", 0.8254, 0.8241, 0.3001], ["O", 0.0186, 0.7996, 0.5993], ["Mg", 0.5756, 0.9623, 0.5349], ["O", 0.3052, 0.1178, 0.8898], ["O", 0.5521, 0.8597, 0.8921], ["Mg", 0.2142, 0.2487, 0.6279], ["O", 0.2949, 0.2968, 0.6994], ["O", 0.1834, 0.5355, 0.2855], ["O", 0.8221, 0.9294, 0.625], ["Mg", 0.42, 0.2094, 0.6879], ["Ga", 0.6891, 0.4509, 0.6123], ["O", 0.6643, 0.6439, 0.8978], ["O", 0.987, 0.1045, 0.5268], ["O", 0.8607, 0.5299, 0.8561], ["O", 0.9683, 0.2098, 0.4155], ["Mg", 0.5779, 0.7428, 0.7604], ["Ga", 0.4393, 0.9627, 0.6263], ["O", 0.0121, 0.9538, 0.2647], ["Mg", 0.6603, 0.0206, 0.8473], ["O", 0.3115, 0.4914, 0.356], ["O", 0.5069, 0.3437, 0.6214], ["O", 0.7096, 0.1199, 0.4911], ["Mg", 0.9082, 0.6572, 0.7961], ["O", 0.4157, 0.4194, 0.2563], ["O", 0.8595, 0.2817, 0.296], ["O", 0.2729, 0.0729, 0.7503], ["Mg", 0.9597, 0.9855, 0.683], ["Mg", 0.3129, 0.1376, 0.3475], ["O", 0.8699, 0.7868, 0.5256], ["Mg", 0.0367, 0.9744, 0.5064], ["Ga", 0.2182, 0.5844, 0.3631], ["O", 0.0698, 0.4571, 0.818], ["Ga", 0.2053, 0.1903, 0.7566], ["Mg", 0.8642, 0.092, 0.4748], ["O", 0.5455, 0.4571, 0.3652], ["H", 0.9879, 0.5595, 0.2281], ["H", 0.6385, 0.1451, 0.202], ["H", 0.4017, 0.3871, 0.2219], ["H", 0.7247, 0.6896, 0.2187], ["H", 0.2582, 0.4292, 0.9232], ["H", 0.8281, 0.2237, 0.9074], ["H", 0.228, 0.0341, 0.8801], ["H", 0.4802, 0.8325, 0.9163]]}, "structure_after_r2scan": {"lattice_angstrom": [[11.424, 0.0, 0.0], [-5.712, 9.894, 0.0], [0.0, 0.0, 26.333]], "sites_fractional": [["W", 0.1327, 0.6309, 0.0624], ["Se", 0.8001, 0.2981, 0.9998], ["Se", 0.8007, 0.2983, 0.125], ["W", 0.2985, 0.9644, 0.0616], ["Se", 0.9667, 0.6323, 0.9987], ["Se", 0.9672, 0.6333, 0.1256], ["W", 0.1331, 0.1303, 0.0627], ["Se", 0.7997, 0.7994, 0.9995], ["Se", 0.8008, 0.7983, 0.1262], ["W", 0.3012, 0.4657, 0.0628], ["Se", 0.9669, 0.1307, 0.9993], ["Se", 0.9681, 0.1319, 0.1268], ["W", 0.4675, 0.798, 0.063], ["Se", 0.1333, 0.4644, 0.9993], ["Se", 0.1346, 0.4653, 0.1261], ["W", 0.4672, 0.2975, 0.0623], ["Se", 0.1323, 0.9649, 0.9983], ["Se", 0.1338, 0.9642, 0.1262], ["W", 0.6335, 0.6316, 0.0628], ["Se", 0.3002, 0.2973, 0.9998], ["Se", 0.3006, 0.2979, 0.126], ["W", 0.8011, 0.9661, 0.0636], ["Se", 0.4681, 0.632, 0.9992], ["Se", 0.4672, 0.6316, 0.1266], ["W", 0.6314, 0.1313, 0.063], ["Se", 0.3006, 0.7973, 0.999], ["Se", 0.2993, 0.7978, 0.1256], ["W", 0.8009, 0.4663, 0.0625], ["Se", 0.4662, 0.1312, 0.9982], ["Se", 0.4618, 0.1289, 0.1251], ["W", 0.9672, 0.799, 0.0624], ["Se", 0.6339, 0.4655, 0.9991], ["Se", 0.6336, 0.4643, 0.1262], ["W", 0.9681, 0.2977, 0.0629], ["Se", 0.6352, 0.9669, 0.0006], ["Se", 0.633, 0.9653, 0.1268], ["O", 0.8883, 0.5852, 0.7272], ["O", 0.4694, 0.6224, 0.8164], ["Mg", 0.5108, 0.461, 0.7798], ["O", 0.1776, 0.199, 0.3371], ["Ga", 0.1063, 0.5427, 0.5385], ["Ga", 0.136, 0.8953, 0.2715], ["O", 0.3061, 0.9299, 0.2468], ["Mg", 0.0885, 0.6189, 0.4427], ["Mg", 0.0426, 0.8755, 0.3928], ["Mg", 0.8281, 0.7798, 0.5968], ["O", 0.5768, 0.9913, 0.2898], ["Mg", 0.24, 0.7309, 0.2683], ["Ga", 0.4471, 0.4579, 0.5897], ["O", 0.5628, 0.0778, 0.7988], ["O", 0.2641, 0.5482, 0.527], ["O", 0.5896, 0.7997, 0.5057], ["O", 0.0037, 0.851, 0.7975], ["Mg", 0.9175, 0.3507, 0.4098], ["O", 0.328, 0.7784, 0.3387], ["O", 0.1924, 0.9479, 0.3393], ["O", 0.5165, 0.0934, 0.5761], ["Mg", 0.6262, 0.3302, 0.3522], ["Ga", 0.59, 0.2555, 0.7982], ["Ga", 0.6892, 0.9133, 0.6701], ["Mg", 0.33, 0.1518, 0.4603], ["O", 0.5217, 0.8547, 0.7198], ["Mg", 0.2853, 0.398, 0.4992], ["Ga", 0.1147, 0.1881, 0.405], ["O", 0.0186, 0.5481, 0.5965], ["O", 0.5891, 0.9346, 0.6168], ["O", 0.1073, 0.6975, 0.512], ["O", 0.2712, 0.5667, 0.7301], ["O", 0.2877, 0.2976, 0.4334], ["Mg", 0.8067, 0.3047, 0.5252], ["O", 0.7536, 0.0929, 0.6998], ["O", 0.1613, 0.8172, 0.4273], ["O", 0.0179, 0.1021, 0.7524], ["O", 0.0573, 0.8813, 0.6911], ["Mg", 0.8814, 0.9217, 0.7865], ["O", 0.3087, 0.3053, 0.5566], ["O", 0.6378, 0.9823, 0.3879], ["Ga", 0.6984, 0.531, 0.8592], ["O", 0.704, 0.6868, 0.2541], ["Ga", 0.5859, 0.0385, 0.733], ["Ga", 0.4783, 0.066, 0.2676], ["O", 0.7686, 0.8398, 0.7193], ["O", 0.0327, 0.5337, 0.3737], ["Ga", 0.0217, 0.3866, 0.2637], ["O", 0.8077, 0.2146, 0.8712], ["O", 0.4781, 0.1944, 0.3095], ["Mg", 0.7077, 0.6385, 0.3858], ["O", 0.714, 0.6086, 0.7937], ["Mg", 0.2688, 0.4857, 0.8239], ["O", 0.5031, 0.285, 0.4947], ["O", 0.764, 0.4582, 0.546], ["O", 0.0879, 0.2688, 0.2544], ["Ga", 0.3565, 0.4883, 0.6973], ["O", 0.4437, 0.5519, 0.4618], ["O", 0.5332, 0.5769, 0.7187], ["Mg", 0.9747, 0.6823, 0.6624], ["O", 0.8436, 0.2333, 0.5883], ["Ga", 0.7177, 0.7531, 0.4905], ["O", 0.2954, 0.4289, 0.8915], ["O", 0.6522, 0.7611, 0.3511], ["Mg", 0.7291, 0.638, 0.7146], ["Mg", 0.3505, 0.2979, 0.8709], ["Mg", 0.6797, 0.1643, 0.6299], ["Mg", 0.4018, 0.1826, 0.5639], ["O", 0.0328, 0.1786, 0.6517], ["O", 0.5492, 0.3553, 0.845], ["O", 0.7079, 0.6007, 0.4569], ["O", 0.7804, 0.6232, 0.6418], ["Mg", 0.9434, 0.3848, 0.6337], ["Mg", 0.5968, 0.5094, 0.2863], ["O", 0.1135, 0.0393, 0.4325], ["O", 0.5751, 0.3341, 0.7391], ["Mg", 0.943, 0.6545, 0.5484], ["Mg", 0.2605, 0.3956, 0.2912], ["Mg", 0.3203, 0.7544, 0.7086], ["O", 0.711, 0.8849, 0.8198], ["O", 0.6017, 0.5671, 0.5551], ["Mg", 0.738, 0.1248, 0.3317], ["Mg", 0.0957, 0.5422, 0.7508], ["Ga", 0.7595, 0.923, 0.3856], ["O", 0.2708, 0.6464, 0.4294], ["Ga", 0.4142, 0.4649, 0.4018], ["Ga", 0.5975, 0.7305, 0.8632], ["O", 0.332, 0.482, 0.6292], ["O", 0.7552, 0.3577, 0.6526], ["Mg", 0.9545, 0.2139, 0.7141], ["O", 0.2798, 0.1053, 0.6284], ["O", 0.9646, 0.3898, 0.7077], ["O", 0.6093, 0.1947, 0.2215], ["O", 0.7264, 0.2606, 0.3882], ["O", 0.4064, 0.0672, 0.4089], ["Mg", 0.9189, 0.1131, 0.5909], ["Ga", 0.6246, 0.4626, 0.5039], ["O", 0.7764, 0.3223, 0.7849], ["O", 0.3065, 0.3351, 0.8008], ["Ga", 0.4013, 0.6892, 0.4827], ["Ga", 0.796, 0.3989, 0.721], ["Ga", 0.1731, 0.9256, 0.6336], ["Ga", 0.2485, 0.8672, 0.4947], ["Ga", 0.146, 0.8949, 0.7541], ["Mg", 0.6013, 0.1056, 0.4305], ["O", 0.9742, 0.4371, 0.4842], ["O", 0.8645, 0.0159, 0.3266], ["O", 0.8891, 0.738, 0.3548], ["O", 0.5138, 0.0927, 0.6815], ["Ga", 0.8996, 0.3902, 0.839], ["Ga", 0.2981, 0.8968, 0.3796], ["Mg", 0.7665, 0.3525, 0.2523], ["O", 0.4023, 0.8593, 0.4987], ["O", 0.9486, 0.465, 0.2196], ["O", 0.2781, 0.84, 0.6467], ["Mg", 0.5279, 0.8411, 0.3358], ["O", 0.2432, 0.016, 0.517], ["O", 0.8274, 0.9059, 0.4446], ["O", 0.7428, 0.4659, 0.3007], ["O", 0.1727, 0.7472, 0.749], ["Mg", 0.9297, 0.6008, 0.324], ["O", 0.0602, 0.7108, 0.2706], ["Ga", 0.0293, 0.1129, 0.2915], ["Mg", 0.8299, 0.8263, 0.299], ["O", 0.023, 0.8017, 0.5999], ["Mg", 0.5801, 0.9654, 0.5344], ["O", 0.2815, 0.1315, 0.904], ["O", 0.5507, 0.8558, 0.8917], ["Mg", 0.2182, 0.2521, 0.628], ["O", 0.2989, 0.2996, 0.6998], ["O", 0.1855, 0.5369, 0.2843], ["O", 0.8266, 0.9316, 0.6257], ["Mg", 0.426, 0.2144, 0.6875], ["Ga", 0.6945, 0.4532, 0.6124], ["O", 0.6641, 0.64, 0.8988], ["O", 0.9889, 0.1039, 0.5268], ["O", 0.8611, 0.527, 0.8569], ["O", 0.9722, 0.212, 0.4155], ["Mg", 0.5833, 0.7464, 0.7609], ["Ga", 0.4442, 0.9658, 0.6263], ["O", 0.0165, 0.9571, 0.2639], ["Mg", 0.6612, 0.0188, 0.8476], ["O", 0.3178, 0.4965, 0.3543], ["O", 0.5118, 0.3475, 0.6212], ["O", 0.7147, 0.1232, 0.4907], ["Mg", 0.9103, 0.658, 0.7975], ["O", 0.4182, 0.4175, 0.2562], ["O", 0.8605, 0.2814, 0.2935], ["O", 0.2777, 0.076, 0.7521], ["Mg", 0.9635, 0.9883, 0.6837], ["Mg", 0.3168, 0.1423, 0.3463], ["O", 0.8744, 0.7887, 0.5256], ["Mg", 0.0412, 0.9762, 0.5059], ["Ga", 0.2223, 0.5874, 0.3622], ["O", 0.0735, 0.46, 0.8183], ["Ga", 0.2095, 0.193, 0.757], ["Mg", 0.8676, 0.0926, 0.4744], ["O", 0.5503, 0.4588, 0.3647], ["H", 0.9905, 0.5621, 0.2267], ["H", 0.6411, 0.1451, 0.2015], ["H", 0.4041, 0.3791, 0.2228], ["H", 0.7201, 0.6923, 0.2181], ["H", 0.2578, 0.4344, 0.9232], ["H", 0.8382, 0.2192, 0.9058], ["H", 0.2379, 0.0425, 0.8896], ["H", 0.4738, 0.8252, 0.9137]]}, "definitions": "The barrier for holes is the channel's valence edge less the insulator's, and that for electrons is the insulator's conduction edge less the channel's. By our own rule, the glass's valence edge passes over one filled level for every 20 anions, which in oxides usually puts it 0.2 to 0.7 eV under the highest, and with nitrogen can put it further. Its conduction edge passes over up to as many empty levels that are spread over fewer than ten atoms.", "run_times": ["r²SCAN and HSE06 on the channel in our DFT code, 2 runs (3 to 12 atoms): 24 to 45 s each on 16 vCPUs (AMD EPYC, Intel Xeon).", "melt, quench and vibrations of the glass with PET-MAD, 6 runs (132 atoms): 2,598 to 3,046 s each on 4 vCPUs (AMD EPYC).", "r²SCAN relaxation of the glass in our DFT code, 6 runs (132 atoms): 172 to 951 s each on 16 vCPUs (AMD EPYC, Intel Xeon).", "levels of the glass in our DFT code, once with HSE06 and twice with dielectric-dependent PBE0, 6 runs (132 atoms): 370 to 1,791 s each on 16 vCPUs (AMD EPYC, Intel Xeon).", "melt and quench of the film with PET-MAD, 16 runs (166 atoms): 1,949 to 3,165 s each on 4 vCPUs (AMD EPYC).", "relaxation of the sheet on the film with PET-MAD and D3, 16 runs (202 atoms): 520 to 749 s each on 4 vCPUs (AMD EPYC).", "r²SCAN+rVV10 relaxation of the stack in our DFT code, 16 runs (202 atoms): 81 to 193 s each on 16 vCPUs (AMD EPYC, Intel Xeon)."]}